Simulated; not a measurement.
{"formula": "Pd4In3Al", "space_group": "P4/mmm", "property": "plasma frequency and Fermi velocity", "method": {"name": "r²SCAN", "program": "The DFT code and BoltzTraP2 26.3.1", "known_error": "In our tests on 28 metals, its plasma frequencies missed the measured ones by 13% in the median and were mostly too high, most of all in the magnets Fe and FeSn, at 1.7 and 2.6 times the measured."}, "notes": ["BoltzTraP2 interpolated the bands from 960 irreducible k-points. The sums over the Fermi surface are at 300 K, without spin–orbit coupling. The plasma frequency is Drude's, unscreened. All electrons are taken to have one mean free path λ, which isn't calculated. Correlations that make electrons heavier are left out."], "values": {"plasma_frequency_eV": 7.2, "rms_fermi_velocity_1e5_m_per_s": 10.4, "resistivity_times_mean_free_path_1e-16_ohm_m2": 10.1, "lowest_plasma_frequency_eV": 6.64, "highest_plasma_frequency_eV": 7.46, "resistivity_times_mean_free_path_along_best_axis_1e-16_ohm_m2": 9.27, "resistivity_times_mean_free_path_along_worst_axis_1e-16_ohm_m2": 12.1}, "structure": {"cell": {"a": 3.144, "c": 13.467}, "sites": [["Pd", "2g", 0, 0, 0.1286], ["Pd", "2g", 0, 0, 0.3935], ["In", "1c", 0.5, 0.5, 0], ["In", "2h", 0.5, 0.5, 0.2591], ["Al", "1d", 0.5, 0.5, 0.5]], "relaxed_in": "r²SCAN", "starting_structure": "a calculated one from the Alexandria database"}, "ground_state": {"method": "r²SCAN", "program": "dft", "energy_above_hull_meV_per_atom": 23, "magnetic_order": "none"}, "notes_on_the_results": {"notes": ["The plasma frequency is 7.46 eV in the ab plane and 6.64 along c, with a root mean square of 7.20. On their own k-mesh, these sums have 0.30 states per eV and atom at the Fermi level.", "The resistivity times λ is 9.27 × 10⁻¹⁶ Ω m² in the ab plane and 12.1 along c, with a harmonic mean of 10.1."]}, "run_times": {"this_property": ["r²SCAN single point with band energies, 2 runs (8 atoms, 324 k-points): 17 s (bands at 77 k-points) and 17 s (bands at 162 k-points) on 4 vCPUs (AMD EPYC).", "r²SCAN single point with band energies, 5 runs (8 atoms, 324 k-points): from 10 s (bands at 390 k-points) to 16 s (bands at 960 k-points) on 16 vCPUs (AMD EPYC), summing to 62 s.", "BoltzTraP2, band interpolation and Boltzmann transport, 4 runs (8 atoms, 6 bands): from 14 s (162 irreducible k-points) to 22 s (960 irreducible k-points) on 4 vCPUs (AMD EPYC), summing to 73 s.", "Together these used 24 vCPU-minutes."]}}